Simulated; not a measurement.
{"subject": "Diffusion of Cu in place of Co, with one Co vacancy, along the Σ3 (112)[1-10] symmetric tilt boundary of CoSi2 (fluorite)", "series": ["Vacancies, alone or with a guest, diffusing along the Σ3 (112)[1-10] symmetric tilt boundary of CoSi2 (fluorite), in which the moving element changes", "Diffusion of Cu in place of Co, with one Co vacancy, along grain boundaries of CoSi2 (fluorite), in which the boundary changes"], "method": "Plane-wave PAW r²SCAN, at a cutoff of 510 eV, with no spin–orbit coupling, zero-point energy, tunnelling or entropy. The periodic cell has 198 sites and one defect, 9.2 Å from its images. Its size is fixed, as are the atoms at its second boundary, 12.1 Å away. The perfect crystal's cell has 96 sites, and meshes that are about as dense. A learned potential proposed the defect's forms and the hops between them, some of several atoms at once, within about 4.5 Å of the boundary. An optimiser of ours then relaxed on r²SCAN's forces the forms that might be lowest, and the forms and saddles of the lowest routes, aiming at 0.03 eV/Å, on 4 k-points and with a Gaussian smearing of 0.25 eV. Those runs had no spin. It passed by those of the host's hops that the potential, corrected by the case's DFT results, put about 0.3 eV or more under their route's top. For some lesser hop it found only a path that stays under the route's top, and no saddle. Hops in which atoms pass from site to site in a ring round the cell, or that take an antisite about half its width from the rest of the defect, were left out. Each relaxed hop was traced from end to end, in steps that move no atom by more than about 1 Å, so a short one may have no points but its ends and its top. No frequencies were calculated. Each energy is a single point on 24 k-points, with a search for lower electronic states, extrapolated from a smearing of 0.15 eV. There the program solves a few k-points and interpolates to the rest, and the search's trials take a coarser mesh. The other methods are such single points on r²SCAN's deciding structures, on 24 k-points, scaled to their own volume of CoSi2: PBEsol (390 eV, lengths × 0.9993) and RPBE (390 eV, lengths × 1.0144). Lengths, charges and moments are r²SCAN's. A route is a chain of hops that carries Cu on without end, at least partly along the named direction, and its migration barrier is its highest point over that defect's lowest form. A guest and its vacancy or extra atom travel together, within about half the cell's width, so routes on which they part are left out. Of the host's atoms only Co was sent from site to site, so forms and routes with antisites weren't sought, though any that turned up count. They could raise or lower the barrier. Each migration barrier counts from the lowest state in its own cell, so where the boundary binds the mover it can have a higher one than the crystal and still carry more.", "known_errors": "In random cases without a gap, a second search, twice as hard and on another potential, changed the easiest direction's value by 0.03 eV on average (2% of the mean value), and by over 0.1 eV in 4 of 32, and the other direction's by 0.02 eV on average (1% of the mean value), and by over 0.1 eV in 3 of 32. In tests, mostly of metals' grain boundaries, a new search in a cell of about twice the area changed the easiest direction's value by 0.15 eV on average (8% of the mean value), and by over 0.1 eV in 7 of 12, and the other direction's by 0.13 eV on average (6% of the mean value), and by over 0.1 eV in 3 of 11. One ordered boundary or interface at 0 K isn't a real one, which is more disordered and has many routes. ", "lab_check": "Too few measurements could be compared to pass or fail our migration barriers in conducting compounds. The mean error of r²SCAN was 1.56 eV for 3 loosely measured activation energies of guests in films of TiN (205% of their size, with all of ours too high). Such measurements disagree widely, and a film may have open gaps between its grains.", "clean_boundary": {"method": "r²SCAN", "crystal": "fluorite", "sigma": 3, "disorientation_deg": 60.0, "energy_J_m2": 0.712, "excess_volume_A": 0.14, "roomiest_hole_radius_A": 2.33, "roomiest_hole_radius_in_the_bulk_A": 2.3, "repeat_in_coincidence_cells": 1, "found_by": "A search of 869 trials on interatomic potentials, ranked by the learned PET-MAD, varied the grains' slide, the boundary's number of atoms and its repeat, at the crystal's composition. r²SCAN relaxed the lowest candidates, and this is the lowest of those that ended soundly, or the simplest that ties with it."}, "doubts": ["Some of these results are doubtful; see the notes after them."], "in_the_perfect_crystal": [{"defect": "Cu in place of Co, with one Co vacancy", "searched": {"PET-MAD": {"starts": 108, "forms": 39, "paths": 265}, "r²SCAN": {"forms": 9, "paths": 7, "further_tops_looked_at": 4}}, "forms": [{"form": "A", "Cu": {"neighbours_A": {"Si": [2.36, 2.36, 2.37, 2.37, 2.38, 2.38, 2.38, 2.38]}, "next_atom_beyond_those_A": 3.75, "Voronoi_volume_A3": 11.6, "from_the_nearest_Co_site_A": 0.0, "Bader_charge_e": -0.87}, "emptiest_Co_site_before_it_was_emptied": {"neighbours_A": {"Si": [2.3, 2.3, 2.3, 2.3, 2.3, 2.3, 2.3, 2.3]}, "next_atom_beyond_those_A": 3.76, "Voronoi_volume_A3": 10.6}, "nearest_atom_to_that_site_now_A": 2.26, "Cu_to_that_A": 6.51, "over_the_lowest_form_eV": {"r²SCAN": 0.0}}, {"form": "B", "Cu": {"neighbours_A": {"Si": [2.37, 2.37, 2.37, 2.38, 2.38, 2.38, 2.38, 2.38]}, "next_atom_beyond_those_A": 3.71, "Voronoi_volume_A3": 11.7, "from_the_nearest_Co_site_A": 0.0, "Bader_charge_e": -0.78}, "emptiest_Co_site_before_it_was_emptied": {"neighbours_A": {"Si": [2.3, 2.3, 2.3, 2.3, 2.3, 2.3, 2.3, 2.3]}, "next_atom_beyond_those_A": 3.76, "Voronoi_volume_A3": 10.6}, "nearest_atom_to_that_site_now_A": 2.17, "Cu_to_that_A": 3.75, "over_the_lowest_form_eV": {"r²SCAN": 0.05}}, {"form": "C", "Cu": {"neighbours_A": {"Si": [2.38, 2.38, 2.45, 2.45, 2.46, 2.46, 2.46, 2.46], "Co": [2.5, 2.5, 2.56, 2.56]}, "next_atom_beyond_those_A": 4.37, "Voronoi_volume_A3": 10.8, "from_the_nearest_Co_site_A": 2.65, "Bader_charge_e": -0.01}, "emptiest_Co_site_before_it_was_emptied": {"neighbours_A": {"Si": [2.3, 2.3, 2.3, 2.3, 2.3, 2.3, 2.3, 2.3]}, "next_atom_beyond_those_A": 3.76, "Voronoi_volume_A3": 10.6}, "nearest_atom_to_that_site_now_A": 2.26, "Cu_to_that_A": 2.65, "over_the_lowest_form_eV": {"r²SCAN": 1.72}}, {"form": "D", "Cu": {"neighbours_A": {"Si": [2.31, 2.34, 2.35, 2.35, 2.36, 2.39, 2.39], "Co": [2.4]}, "next_atom_beyond_those_A": 3.67, "Voronoi_volume_A3": 11.4, "from_the_nearest_Co_site_A": 0.04, "Bader_charge_e": -0.75, "moment_muB": 0.0}, "antisites": ["Co on Si, 2.3 Å from the empty site", "Si on Co, 3.8 Å from the empty site"], "element_of_the_empty_site": "Co", "emptiest_Co_site_before_it_was_emptied": {"neighbours_A": {"Si": [2.3, 2.3, 2.3, 2.3, 2.3, 2.3, 2.3, 2.3]}, "next_atom_beyond_those_A": 3.76, "Voronoi_volume_A3": 10.6}, "nearest_atom_to_that_site_now_A": 0.09, "Cu_to_that_A": 3.8, "host_atoms_well_off_their_sites": 2, "over_the_lowest_form_eV": {"r²SCAN": 2.29}}], "main_hops": [{"hop": 1, "between_forms": ["B", "C"], "atoms_that_move_A": [["Cu", 2.65]], "Cu_at_the_top": {"neighbours_A": {"Si": [2.19, 2.19, 2.22, 2.22]}, "next_atom_beyond_those_A": 2.68, "Voronoi_volume_A3": 13.6, "Bader_charge_e": -0.44}, "top_over_its_two_ends_eV": {"r²SCAN": [2.12, 0.44]}, "top_over_the_lowest_form_eV": {"r²SCAN": 2.17}}, {"hop": 2, "between_forms": ["D", "D"], "atoms_that_move_A": [["Si", 1.87], ["Si", 1.87]], "Si_at_the_top": {"neighbours_A": {"Co": [2.17], "Si": [2.33, 2.33, 2.51, 2.55, 2.6, 2.72]}, "next_atom_beyond_those_A": 3.04, "Voronoi_volume_A3": 14.0, "Bader_charge_e": -0.02}, "top_over_its_two_ends_eV": {"r²SCAN": [0.39, 0.39]}, "top_over_the_lowest_form_eV": {"r²SCAN": 2.68}}], "lowest_route_in_any_direction": {"hops_in_a_repeat": 11, "repeat_A": 3.76, "highest_hop": 2, "migration_barrier_eV": {"r²SCAN": 2.68, "PBEsol": 2.51, "RPBE": 2.15}}}], "at_the_boundary": [{"defect": "Cu in place of Co, with one Co vacancy", "searched": {"PET-MAD": {"starts": 557, "forms": 343, "paths": 497}, "r²SCAN": {"forms": 32, "paths": 18, "further_tops_looked_at": 5}}, "forms": [{"form": "A", "Cu": {"height_A": 1.19, "neighbours_A": {"Si": [2.31, 2.35, 2.36, 2.37, 2.38, 2.4, 2.47], "Co": [2.41]}, "next_atom_beyond_those_A": 3.04, "Voronoi_volume_A3": 11.7, "from_the_nearest_Co_site_A": 0.09, "Bader_charge_e": -0.56}, "emptiest_Co_site_before_it_was_emptied": {"height_A": 1.15, "neighbours_A": {"Si": [2.26, 2.28, 2.29, 2.29, 2.31, 2.31, 2.31], "Co": [2.41]}, "next_atom_beyond_those_A": 3.0, "Voronoi_volume_A3": 10.6}, "nearest_atom_to_that_site_now_A": 2.15, "Cu_to_that_A": 3.76, "over_the_lowest_form_eV": {"r²SCAN": 0.0}}, {"form": "B", "Cu": {"height_A": 0.0, "neighbours_A": {"Si": [2.29, 2.38, 2.5, 2.66, 2.66, 2.94, 2.99], "Co": [2.48, 2.5, 2.68]}, "next_atom_beyond_those_A": 3.32, "Voronoi_volume_A3": 14.5, "from_the_nearest_Co_site_A": 2.13, "Bader_charge_e": -0.04}, "antisites": ["Cu on Si, 2.3 Å from the empty site", "Si on Co, 3.8 Å from the empty site"], "element_of_the_empty_site": "Co", "emptiest_Co_site_before_it_was_emptied": {"height_A": 1.15, "neighbours_A": {"Si": [2.26, 2.28, 2.29, 2.29, 2.31, 2.31, 2.31], "Co": [2.41]}, "next_atom_beyond_those_A": 3.0, "Voronoi_volume_A3": 10.6}, "nearest_atom_to_that_site_now_A": 0.15, "Cu_to_that_A": 2.43, "host_atoms_well_off_their_sites": 1, "over_the_lowest_form_eV": {"r²SCAN": 1.02}}, {"form": "C", "Cu": {"height_A": 1.24, "neighbours_A": {"Co": [2.38], "Si": [2.38, 2.38, 2.4, 2.42, 2.46, 2.5, 2.51, 2.91]}, "next_atom_beyond_those_A": 3.64, "Voronoi_volume_A3": 12.5, "from_the_nearest_Co_site_A": 0.1, "Bader_charge_e": -0.4}, "emptiest_Co_site_before_it_was_emptied": {"height_A": 4.47, "neighbours_A": {"Si": [2.26, 2.29, 2.3, 2.3, 2.3, 2.3, 2.31, 2.31]}, "next_atom_beyond_those_A": 3.75, "Voronoi_volume_A3": 10.5}, "nearest_atom_to_that_site_now_A": 2.04, "Cu_to_that_A": 3.73, "over_the_lowest_form_eV": {"r²SCAN": 1.27}}, {"form": "D", "Cu": {"height_A": 0.5, "neighbours_A": {"Co": [2.36, 2.41, 2.57], "Si": [2.37, 2.39, 2.41, 2.62, 2.83]}, "next_atom_beyond_those_A": 3.24, "Voronoi_volume_A3": 14.6, "from_the_nearest_Co_site_A": 2.05, "Bader_charge_e": -0.06}, "antisites": ["Cu on Si, 2.4 Å from the empty site", "Si on Co, 4.5 Å from the empty site"], "element_of_the_empty_site": "Co", "emptiest_Co_site_before_it_was_emptied": {"height_A": 1.15, "neighbours_A": {"Si": [2.26, 2.28, 2.29, 2.29, 2.31, 2.31, 2.31], "Co": [2.41]}, "next_atom_beyond_those_A": 3.0, "Voronoi_volume_A3": 10.6}, "nearest_atom_to_that_site_now_A": 0.24, "Cu_to_that_A": 2.62, "host_atoms_well_off_their_sites": 1, "over_the_lowest_form_eV": {"r²SCAN": 1.44}}, {"form": "E", "Cu": {"height_A": 2.26, "neighbours_A": {"Si": [2.33, 2.34, 2.35, 2.37, 2.37, 2.42, 2.42, 2.42]}, "next_atom_beyond_those_A": 3.5, "Voronoi_volume_A3": 11.7, "from_the_nearest_Co_site_A": 0.11, "Bader_charge_e": -0.7}, "emptiest_Co_site_before_it_was_emptied": {"height_A": 1.19, "neighbours_A": {"Si": [2.29, 2.32, 2.32, 2.32, 2.36, 2.36, 2.37, 2.73], "Co": [2.41]}, "next_atom_beyond_those_A": 3.75, "Voronoi_volume_A3": 11.1}, "nearest_atom_to_that_site_now_A": 1.99, "Cu_to_that_A": 3.74, "over_the_lowest_form_eV": {"r²SCAN": 1.49}}, {"form": "F", "Cu": {"height_A": 2.36, "neighbours_A": {"Si": [2.34, 2.4, 2.4, 2.43, 2.43, 2.46, 2.47, 2.48], "Co": [2.57, 2.57, 2.57, 2.65, 2.65, 3.05]}, "next_atom_beyond_those_A": 4.31, "Voronoi_volume_A3": 10.5, "from_the_nearest_Co_site_A": 2.61, "Bader_charge_e": 0.04}, "emptiest_Co_site_before_it_was_emptied": {"height_A": 1.15, "neighbours_A": {"Si": [2.26, 2.28, 2.29, 2.29, 2.31, 2.31, 2.31], "Co": [2.41]}, "next_atom_beyond_those_A": 3.0, "Voronoi_volume_A3": 10.6}, "nearest_atom_to_that_site_now_A": 2.17, "Cu_to_that_A": 4.06, "over_the_lowest_form_eV": {"r²SCAN": 1.71}}, {"form": "G", "Cu": {"height_A": 0.21, "neighbours_A": {"Si": [2.25, 2.28, 2.32, 2.32, 2.55, 2.64, 2.65, 2.85], "Co": [2.52, 2.52, 2.6]}, "next_atom_beyond_those_A": 3.33, "Voronoi_volume_A3": 11.9, "from_the_nearest_Co_site_A": 2.11, "Bader_charge_e": -0.14}, "emptiest_Co_site_before_it_was_emptied": {"height_A": 2.23, "neighbours_A": {"Si": [2.24, 2.24, 2.25, 2.29, 2.34, 2.34, 2.37, 2.4]}, "next_atom_beyond_those_A": 3.4, "Voronoi_volume_A3": 10.7}, "nearest_atom_to_that_site_now_A": 2.0, "Cu_to_that_A": 2.94, "over_the_lowest_form_eV": {"r²SCAN": 2.77}}, {"form": "H", "Cu": {"height_A": 1.26, "neighbours_A": {"Co": [2.37, 2.47], "Si": [2.44, 2.46, 2.46, 2.52, 2.52, 2.52, 2.68, 2.82]}, "next_atom_beyond_those_A": 3.5, "Voronoi_volume_A3": 12.9, "from_the_nearest_Co_site_A": 0.19, "Bader_charge_e": -0.21}, "emptiest_Co_site_before_it_was_emptied": {"height_A": 2.23, "neighbours_A": {"Si": [2.24, 2.24, 2.25, 2.29, 2.34, 2.34, 2.37, 2.4]}, "next_atom_beyond_those_A": 3.4, "Voronoi_volume_A3": 10.7}, "nearest_atom_to_that_site_now_A": 2.1, "Cu_to_that_A": 3.68, "host_atoms_well_off_their_sites": 1, "over_the_lowest_form_eV": {"r²SCAN": 2.9}}], "main_hops": [{"hop": 1, "between_forms": ["B", "F"], "atoms_that_move_A": [["Cu", 2.37], ["Si", 2.05]], "Cu_at_the_top": {"height_A": 1.57, "neighbours_A": {"Si": [2.27, 2.34, 2.35, 2.35, 2.56, 2.7, 2.75], "Co": [2.45, 2.46, 2.5]}, "next_atom_beyond_those_A": 3.02, "Voronoi_volume_A3": 11.6}, "top_over_its_two_ends_eV": {"r²SCAN": [1.09, 0.4]}, "top_over_the_lowest_form_eV": {"r²SCAN": 2.11}}, {"hop": 2, "between_forms": ["B", "D"], "atoms_that_move_A": [["Co", 2.27]], "Co_at_the_top": {"height_A": 0.02, "neighbours_A": {"Si": [2.19, 2.27, 2.5, 2.6, 2.63, 2.67, 2.8], "Cu": [2.32]}, "next_atom_beyond_those_A": 3.08, "Voronoi_volume_A3": 13.5, "Bader_charge_e": -0.44, "moment_muB": 0.48}, "top_over_its_two_ends_eV": {"r²SCAN": [1.32, 0.9]}, "top_over_the_lowest_form_eV": {"r²SCAN": 2.34}}, {"hop": 3, "between_forms": ["E", "G"], "atoms_that_move_A": [["Cu", 2.88]], "Cu_at_the_top": {"height_A": 0.76, "neighbours_A": {"Si": [2.22, 2.22, 2.24, 2.3, 2.48]}, "next_atom_beyond_those_A": 2.79, "Voronoi_volume_A3": 14.5, "Bader_charge_e": -0.29}, "top": "A saddle that converged only to 0.17 eV/Å.", "top_over_its_two_ends_eV": {"r²SCAN": [2.51, 1.23]}, "top_over_the_lowest_form_eV": {"r²SCAN": 4.0}}, {"hop": 4, "between_forms": ["H", "C"], "atoms_that_move_A": [["Co", 2.59]], "Co_at_the_top": {"height_A": 2.81, "neighbours_A": {"Si": [2.16, 2.18, 2.19, 2.19]}, "next_atom_beyond_those_A": 2.67, "Voronoi_volume_A3": 13.2, "Bader_charge_e": -0.63, "moment_muB": 0.63}, "top_over_its_two_ends_eV": {"r²SCAN": [1.69, 3.32]}, "top_over_the_lowest_form_eV": {"r²SCAN": 4.59}}], "lowest_route_along_[1-10]": {"hops_in_a_repeat": 10, "repeat_A": {"[1-10]": 3.76, "[11-1]": 0.0}, "highest_hop": 2, "migration_barrier_eV": {"r²SCAN": 2.34, "PBEsol": 2.25, "RPBE": 1.95}}, "lowest_route_along_[11-1]": {"hops_in_a_repeat": 30, "repeat_A": {"[1-10]": 0.0, "[11-1]": 9.21}, "highest_hop": 4, "migration_barrier_eV": {"r²SCAN": 4.59, "PBEsol": 4.32, "RPBE": 3.91}}}], "result": {"in the perfect crystal": {"migration_barrier_eV": {"r²SCAN": 2.68, "PBEsol": 2.51, "RPBE": 2.15}}, "along [1-10]": {"migration_barrier_eV": {"r²SCAN": 2.34, "PBEsol": 2.25, "RPBE": 1.95}}, "along [11-1]": {"migration_barrier_eV": {"r²SCAN": 4.59, "PBEsol": 4.32, "RPBE": 3.91}}, "segregation_energy_eV_negative_if_bound": {"r²SCAN": -1.0, "PBEsol": -0.99, "RPBE": -0.93}, "easiest_top_over_the_lowest_state_in_the_perfect_crystal_eV": {"r²SCAN": 1.34, "PBEsol": 1.27, "RPBE": 1.02}, "easiest_direction_less_the_perfect_crystal_eV": {"r²SCAN": -0.34, "PBEsol": -0.26, "RPBE": -0.2}, "agreement": "The methods agree on the sign. In r²SCAN, PBEsol and RPBE the migration barrier is lower along the boundary. They span 0.14 eV, or 41% of the largest.", "with_the_segregation_energy_counted": {"about": "That difference plus the segregation energy is the change in the activation energy of the flux that this defect carries, while it's dilute and in equilibrium with the perfect crystal. A strongly bound one soon fills its sites, and then gains less. Another defect may carry more.", "easiest_direction_less_the_perfect_crystal_eV": {"r²SCAN": -1.34, "PBEsol": -1.24, "RPBE": -1.13}, "agreement": "The methods agree on the sign. In r²SCAN, PBEsol and RPBE that flux has a lower activation energy along the boundary. They span 0.21 eV, or 16% of the largest."}, "log10_rates": {"about": "The common logarithm of (kT/h) exp(−E/kT), per second, with that migration barrier as E. The prefactor is assumed, and entropies and correlation are left out, so it may be off by a few powers of ten. It's for a defect that is already there.", "at_100_C": {"easiest direction": {"r²SCAN": -18.7, "PBEsol": -17.5, "RPBE": -13.4, "spread": 5.3}, "perfect crystal": {"r²SCAN": -23.3, "PBEsol": -21.0, "RPBE": -16.1, "spread": 7.2}}, "at_400_C": {"easiest direction": {"r²SCAN": -4.4, "PBEsol": -3.7, "RPBE": -1.5, "spread": 2.9}, "perfect crystal": {"r²SCAN": -6.9, "PBEsol": -5.6, "RPBE": -2.9, "spread": 4.0}}}}, "structures": {"of": "Cu in place of Co, with one Co vacancy, at the boundary, relaxed in r²SCAN", "cell_A": [[11.276, 0.0, 0.0], [0.0, 9.2068, 0.0], [0.0, 0.0, 24.1439]], "boundary_at_z_A": 12.07, "symbols": "Si Si Si Si Si Si Si Si Si Si Si Si Si Si Si Si Si Si Co Co Co Co Co Co Co Co Co Si Si Si Si Si Si Si Si Si Si Si Si Si Si Si Si Si Si Si Si Si Si Si Si Si Si Si Si Si Si Si Si Si Si Si Si Si Si Si Si Si Si Si Si Si Si Si Si Si Si Si Si Si Si Si Si Si Si Si Si Si Si Si Si Si Si Si Si Si Si Si Si Si Si Si Si Si Si Si Si Si Si Si Si Si Si Si Si Si Si Si Si Si Si Si Si Si Si Si Si Si Si Si Si Si Si Si Si Si Si Si Si Si Si Co Co Co Co Co Co Co Co Co Co Co Co Co Co Co Co Co Co Co Co Co Co Co Co Co Co Co Co Co Co Co Co Co Co Co Co Co Co Co Co Co Co Co Co Co Co Co Co Co Co Co Co Co Co Co Cu", "lowest_form_A": [[0.94, 2.66, 0.97], [0.94, 7.25, 1.17], [0.94, 2.05, 22.77], [0.94, 6.71, 22.86], [2.82, 5.31, 23.99], [2.82, 0.88, 24.14], [4.7, 2.66, 0.97], [4.7, 7.25, 1.17], [4.7, 2.05, 22.77], [4.7, 6.71, 22.86], [6.58, 5.31, 23.99], [6.58, 0.88, 24.14], [8.46, 2.66, 0.97], [8.46, 7.25, 1.17], [8.46, 2.05, 22.77], [8.46, 6.71, 22.86], [10.34, 5.31, 23.99], [10.34, 0.88, 24.14], [0.94, 4.94, 1.14], [0.94, 4.34, 22.95], [2.82, 7.7, 24.0], [4.7, 4.94, 1.14], [4.7, 4.34, 22.95], [6.58, 7.7, 24.0], [8.46, 4.94, 1.14], [8.46, 4.34, 22.95], [10.34, 7.7, 24.0], [2.82, 8.72, 2.09], [2.82, 4.18, 2.21], [0.94, 1.13, 3.2], [0.94, 5.71, 3.27], [2.82, 2.62, 4.26], [2.82, 7.25, 4.34], [0.94, 8.78, 5.42], [0.94, 4.18, 5.43], [2.82, 1.12, 6.47], [2.82, 5.71, 6.52], [0.94, 2.64, 7.55], [0.94, 7.25, 7.59], [2.82, 8.78, 8.65], [2.81, 4.17, 8.69], [0.93, 1.11, 9.69], [0.93, 5.65, 9.76], [2.81, 7.17, 10.67], [2.83, 2.53, 10.81], [0.89, 3.92, 11.88], [0.93, 8.38, 12.03], [2.82, 6.7, 12.99], [2.81, 1.88, 13.24], [0.93, 0.48, 14.18], [0.82, 5.07, 14.3], [2.83, 8.06, 15.25], [2.8, 3.45, 15.39], [0.94, 6.59, 16.33], [0.93, 1.94, 16.43], [2.82, 0.42, 17.5], [2.83, 5.02, 17.48], [0.94, 8.09, 18.51], [0.94, 3.5, 18.57], [2.82, 6.55, 19.59], [2.82, 1.96, 19.68], [0.94, 0.42, 20.73], [0.94, 5.03, 20.73], [2.82, 8.1, 21.72], [2.82, 3.57, 21.82], [6.58, 8.72, 2.09], [6.58, 4.18, 2.21], [4.7, 1.13, 3.2], [4.7, 5.72, 3.27], [6.58, 2.62, 4.26], [6.58, 7.25, 4.35], [4.7, 8.79, 5.42], [4.7, 4.19, 5.44], [6.57, 1.12, 6.48], [6.57, 5.72, 6.51], [4.7, 2.64, 7.56], [4.7, 7.25, 7.58], [6.57, 8.79, 8.65], [6.57, 4.19, 8.7], [4.7, 1.1, 9.73], [4.69, 5.64, 9.79], [6.57, 7.19, 10.68], [6.58, 2.57, 10.83], [4.75, 3.99, 11.92], [4.73, 8.43, 12.01], [6.61, 6.43, 12.96], [6.58, 1.91, 13.25], [4.71, 0.46, 14.18], [4.84, 5.05, 14.22], [6.58, 8.1, 15.26], [6.59, 3.52, 15.27], [4.7, 6.59, 16.3], [4.7, 1.94, 16.43], [6.58, 0.43, 17.48], [6.56, 5.03, 17.49], [4.7, 8.1, 18.51], [4.7, 3.5, 18.54], [6.58, 6.55, 19.59], [6.57, 1.96, 19.69], [4.7, 0.43, 20.73], [4.7, 5.03, 20.74], [6.58, 8.1, 21.71], [6.58, 3.57, 21.83], [10.34, 8.72, 2.09], [10.34, 4.18, 2.21], [8.45, 1.13, 3.2], [8.46, 5.72, 3.27], [10.33, 2.62, 4.26], [10.33, 7.25, 4.34], [8.46, 8.79, 5.42], [8.45, 4.18, 5.43], [10.33, 1.11, 6.46], [10.33, 5.71, 6.52], [8.45, 2.64, 7.56], [8.45, 7.25, 7.59], [10.33, 8.78, 8.64], [10.33, 4.17, 8.67], [8.45, 1.1, 9.72], [8.45, 5.66, 9.76], [10.33, 7.18, 10.69], [10.31, 2.52, 10.8], [8.41, 4.0, 11.9], [8.43, 8.41, 12.02], [10.32, 6.57, 13.02], [10.35, 1.95, 13.26], [8.46, 0.47, 14.17], [8.44, 5.06, 14.25], [10.32, 8.07, 15.25], [10.32, 3.48, 15.34], [8.46, 6.6, 16.32], [8.46, 1.96, 16.44], [10.33, 0.42, 17.5], [10.32, 5.02, 17.48], [8.45, 8.1, 18.52], [8.45, 3.5, 18.55], [10.34, 6.55, 19.6], [10.33, 1.96, 19.68], [8.46, 0.43, 20.73], [8.45, 5.03, 20.74], [10.34, 8.1, 21.72], [10.34, 3.57, 21.83], [2.82, 1.85, 2.0], [0.94, 8.05, 3.25], [2.82, 4.94, 4.35], [0.94, 1.88, 5.36], [2.82, 8.02, 6.51], [0.94, 4.95, 7.61], [2.82, 1.88, 8.65], [0.93, 8.02, 9.8], [2.8, 4.88, 10.91], [0.94, 1.55, 11.97], [0.93, 7.36, 14.06], [2.82, 1.14, 15.32], [0.93, 4.26, 16.4], [2.82, 7.32, 17.41], [0.94, 1.19, 18.6], [2.83, 4.25, 19.66], [0.94, 7.32, 20.68], [2.82, 1.17, 21.91], [6.58, 1.85, 2.0], [4.7, 8.05, 3.25], [6.57, 4.94, 4.35], [4.7, 1.89, 5.37], [6.57, 8.03, 6.51], [4.7, 4.95, 7.62], [6.57, 1.89, 8.68], [4.69, 8.0, 9.79], [6.58, 4.93, 10.95], [4.72, 1.62, 12.02], [4.74, 7.33, 14.02], [6.58, 1.19, 15.32], [4.71, 4.26, 16.33], [6.57, 7.34, 17.41], [4.7, 1.2, 18.59], [6.57, 4.25, 19.66], [4.7, 7.32, 20.68], [6.58, 1.17, 21.92], [10.34, 1.85, 2.0], [8.46, 8.05, 3.25], [10.33, 4.94, 4.35], [8.45, 1.88, 5.37], [10.33, 8.02, 6.51], [8.44, 4.95, 7.61], [10.33, 1.88, 8.63], [8.45, 8.02, 9.79], [10.33, 4.89, 10.86], [8.44, 1.62, 12.01], [10.29, 4.26, 13.21], [8.42, 7.35, 14.04], [10.33, 1.15, 15.33], [8.43, 4.28, 16.37], [10.33, 7.33, 17.42], [8.45, 1.19, 18.6], [10.33, 4.25, 19.66], [8.46, 7.32, 20.68], [10.34, 1.17, 21.91], [2.82, 4.34, 13.26]], "top_of_the_easiest_route_A": [[0.94, 2.66, 0.97], [0.94, 7.25, 1.17], [0.94, 2.05, 22.77], [0.94, 6.71, 22.86], [2.82, 5.31, 23.99], [2.82, 0.88, 24.14], [4.7, 2.66, 0.97], [4.7, 7.25, 1.17], [4.7, 2.05, 22.77], [4.7, 6.71, 22.86], [6.58, 5.31, 23.99], [6.58, 0.88, 24.14], [8.46, 2.66, 0.97], [8.46, 7.25, 1.17], [8.46, 2.05, 22.77], [8.46, 6.71, 22.86], [10.34, 5.31, 23.99], [10.34, 0.88, 24.14], [0.94, 4.94, 1.14], [0.94, 4.34, 22.95], [2.82, 7.7, 24.0], [4.7, 4.94, 1.14], [4.7, 4.34, 22.95], [6.58, 7.7, 24.0], [8.46, 4.94, 1.14], [8.46, 4.34, 22.95], [10.34, 7.7, 24.0], [2.82, 8.71, 2.1], [2.82, 4.16, 2.22], [0.95, 1.11, 3.19], [0.95, 5.68, 3.28], [2.83, 2.58, 4.26], [2.82, 7.21, 4.35], [0.95, 8.72, 5.43], [0.96, 4.12, 5.46], [2.83, 1.04, 6.5], [2.84, 5.64, 6.53], [0.95, 2.52, 7.56], [0.95, 7.16, 7.6], [2.83, 8.67, 8.69], [2.83, 4.02, 8.63], [0.95, 0.94, 9.75], [1.01, 5.49, 9.91], [2.82, 6.97, 10.79], [2.86, 2.49, 10.85], [0.71, 3.83, 12.0], [0.94, 8.45, 12.01], [2.76, 6.86, 13.12], [2.84, 1.97, 13.18], [0.89, 0.61, 14.17], [0.99, 5.19, 14.1], [2.8, 8.23, 15.29], [2.78, 3.58, 15.3], [0.92, 6.69, 16.31], [0.92, 2.05, 16.42], [2.81, 0.51, 17.46], [2.82, 5.11, 17.46], [0.94, 8.17, 18.52], [0.94, 3.58, 18.51], [2.81, 6.61, 19.58], [2.81, 2.01, 19.69], [0.94, 0.46, 20.71], [0.94, 5.06, 20.74], [2.82, 8.12, 21.72], [2.82, 3.59, 21.81], [6.58, 8.71, 2.1], [6.58, 4.16, 2.22], [4.7, 1.11, 3.2], [4.7, 5.68, 3.28], [6.57, 2.58, 4.26], [6.58, 7.2, 4.34], [4.7, 8.72, 5.44], [4.7, 4.13, 5.47], [6.58, 1.03, 6.46], [6.56, 5.62, 6.55], [4.71, 2.53, 7.57], [4.71, 7.15, 7.59], [6.56, 8.65, 8.67], [6.62, 4.06, 8.69], [4.7, 0.92, 9.76], [4.74, 5.46, 9.92], [6.61, 7.08, 10.71], [6.57, 2.44, 10.79], [6.48, 4.37, 13.1], [4.68, 8.38, 12.01], [6.57, 6.81, 13.09], [6.58, 1.92, 13.23], [4.71, 0.53, 14.2], [4.39, 5.11, 14.0], [6.55, 8.18, 15.31], [6.6, 3.52, 15.43], [4.69, 6.66, 16.31], [4.68, 2.02, 16.43], [6.57, 0.5, 17.51], [6.51, 5.1, 17.48], [4.68, 8.16, 18.53], [4.68, 3.58, 18.49], [6.57, 6.6, 19.61], [6.56, 2.0, 19.69], [4.69, 0.46, 20.71], [4.68, 5.06, 20.74], [6.57, 8.12, 21.72], [6.57, 3.59, 21.82], [10.34, 8.71, 2.1], [10.34, 4.16, 2.22], [8.46, 1.1, 3.18], [8.46, 5.68, 3.28], [10.35, 2.57, 4.26], [10.34, 7.2, 4.34], [8.46, 8.71, 5.43], [8.46, 4.1, 5.41], [10.34, 1.02, 6.44], [10.38, 5.62, 6.55], [8.46, 2.53, 7.55], [8.47, 7.15, 7.59], [10.37, 8.64, 8.67], [10.34, 4.04, 8.65], [8.46, 0.99, 9.7], [8.5, 5.57, 9.73], [10.34, 7.06, 10.72], [10.34, 2.39, 10.73], [8.58, 3.85, 11.87], [8.48, 8.41, 12.02], [10.32, 6.7, 13.12], [10.32, 2.11, 13.26], [8.47, 0.58, 14.18], [8.43, 5.19, 14.34], [10.32, 8.19, 15.29], [10.3, 3.59, 15.38], [8.44, 6.68, 16.37], [8.46, 2.03, 16.46], [10.33, 0.5, 17.5], [10.35, 5.1, 17.48], [8.44, 8.15, 18.54], [8.45, 3.55, 18.58], [10.33, 6.59, 19.6], [10.34, 2.0, 19.69], [8.46, 0.45, 20.74], [8.45, 5.05, 20.73], [10.34, 8.12, 21.72], [10.34, 3.59, 21.82], [2.82, 1.84, 2.0], [0.94, 8.02, 3.25], [2.83, 4.9, 4.37], [0.96, 1.82, 5.37], [2.83, 7.95, 6.53], [0.99, 4.85, 7.69], [2.82, 1.78, 8.72], [0.97, 7.84, 9.82], [2.65, 4.84, 12.09], [0.94, 1.57, 11.99], [0.91, 7.52, 14.11], [2.81, 1.32, 15.27], [0.96, 4.39, 16.29], [2.81, 7.41, 17.41], [0.94, 1.27, 18.58], [2.82, 4.3, 19.63], [0.94, 7.36, 20.69], [2.82, 1.19, 21.91], [6.58, 1.84, 2.0], [4.7, 8.03, 3.25], [6.57, 4.89, 4.37], [4.7, 1.82, 5.38], [6.58, 7.93, 6.52], [4.69, 4.85, 7.71], [6.57, 1.74, 8.65], [4.67, 7.79, 9.82], [6.73, 4.81, 10.89], [4.71, 1.41, 12.03], [4.68, 7.43, 14.11], [6.58, 1.26, 15.35], [4.66, 4.36, 16.23], [6.56, 7.4, 17.45], [4.68, 1.27, 18.58], [6.54, 4.29, 19.65], [4.69, 7.36, 20.69], [6.58, 1.19, 21.91], [10.34, 1.84, 2.0], [8.46, 8.02, 3.25], [10.36, 4.89, 4.37], [8.46, 1.81, 5.35], [10.35, 7.93, 6.51], [8.47, 4.84, 7.58], [10.35, 1.72, 8.61], [8.47, 7.92, 9.8], [10.35, 4.77, 10.8], [8.47, 1.54, 11.98], [10.24, 4.43, 13.32], [8.43, 7.48, 14.11], [10.32, 1.27, 15.34], [8.42, 4.36, 16.44], [10.33, 7.4, 17.45], [8.45, 1.25, 18.62], [10.34, 4.29, 19.65], [8.45, 7.34, 20.7], [10.34, 1.19, 21.91], [4.69, 3.81, 11.74]]}, "notes_on_the_results": {"doubts": ["For Cu in place of Co, with one Co vacancy, at the boundary: its route along [1-10] passes a form with an atom on another element's site, and such routes weren't sought systematically.", "For Cu in place of Co, with one Co vacancy, in the perfect crystal: its route in any direction passes a form with an atom on another element's site, and such routes weren't sought systematically."]}, "run_times": ["search for forms and paths on the learned potential PET-MAD, 2 runs (95 to 197 atoms): 32 to 24,970 s each on 16 vCPUs (AMD EPYC, AMD EPYC 9755).", "r²SCAN relaxations of forms, paths and saddles in the DFT code, 17 runs (95 to 197 atoms): 13 to 213 s each on one H100.", "force constants on the learned potential PET-MAD, from which DFT's optimiser starts, 14 runs (95 to 197 atoms): 31 to 732 s each on 8 vCPUs (AMD EPYC, AMD EPYC 9755, Intel Xeon).", "search for forms and paths on the learned potential PET-MAD, 15 runs (95 to 197 atoms): 3 to 2,590 s each on 8 vCPUs (AMD EPYC, AMD EPYC 9755, Intel Xeon).", "r²SCAN single point, with a search for lower electronic states, in the DFT code, 13 runs (197 to 198 atoms): 42 to 76 s each on one H100.", "PBEsol stresses of the perfect crystal, for its lattice, in the DFT code (3 atoms): 6 s on 16 vCPUs (AMD EPYC).", "PBEsol single point, with a search for lower electronic states, in the DFT code, 3 runs (197 atoms): 24 s each on one H100.", "RPBE stresses of the perfect crystal, for its lattice, in the DFT code (3 atoms): 6 s on 16 vCPUs (AMD EPYC).", "RPBE single point, with a search for lower electronic states, in the DFT code, 3 runs (197 atoms): 24 to 32 s each on one H100.", "PBEsol single point, with a search for lower electronic states, in the DFT code (198 atoms): 27 s on one H200.", "RPBE single point, with a search for lower electronic states, in the DFT code (198 atoms): 28 s on one H200.", "r²SCAN relaxations of forms, paths and saddles in the DFT code, 10 runs (95 atoms): 182 to 698 s each on 8 vCPUs (AMD EPYC, AMD EPYC 9755, Intel Xeon).", "r²SCAN single point, with a search for lower electronic states, in the DFT code, 7 runs (95 to 96 atoms): 340 to 1,248 s each on 8 vCPUs (AMD EPYC, AMD EPYC 9755, Intel Xeon).", "PBEsol single point, with a search for lower electronic states, in the DFT code, 4 runs (95 to 96 atoms): 147 to 540 s each on 8 vCPUs (AMD EPYC, AMD EPYC 9755, Intel Xeon).", "RPBE single point, with a search for lower electronic states, in the DFT code, 4 runs (95 to 96 atoms): 137 to 579 s each on 8 vCPUs (AMD EPYC, AMD EPYC 9755, Intel Xeon)."]}